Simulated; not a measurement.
{"formula": "C4H6CoO6", "space_group": "P2_1/c", "property": "orbital make-up of the electronic states", "method": {"name": "r²SCAN+U+rVV10 (U = 2.3 eV on Co), with Löwdin's projections of the states", "program": "our DFT code", "known_error": "In our tests on eleven compounds of Cr to Ni, VASP's U, which acts on other orbitals than our DFT code's, gave the d states 1 to 9 points more of the valence edge, in one made the lowest empty state another band's, and moved the d states' centre up by up to 0.4 eV and the anion's p down by up to 0.6 in the five where those were compared, while another choice of orbitals often changes a share by 10 to 60% of itself."}, "notes": ["Our DFT code projects the states on free atoms' orbitals, made orthogonal by Löwdin's method, and our own script averages over energy, so counts and shares are approximate.", "A shell's centre is the mean energy of the middle 80% of its filled states, over all its element's atoms, and its marks are the means around their 10% and 90% points. Its count includes its share of the bonds, so a formally empty shell has one too.", "What a shell has below the lowest energy that is counted, as in the 2s bands of N, O and F, is left out, so its count can be short.", "Energies are from the valence-band top, and states are counted down to −12 eV. A shell may have gaps between its marks, so its centre is a mean and needn't be a level. Weight in a distant band can pull a mark far out, and the centre too.", "The U lowers the filled states of the shell that it acts on and raises the empty ones, so these figures depend on its size.", "The shares of the highest filled and the lowest empty state are means over any states that are degenerate with them. Those within 0.3 eV can differ, since a flatter band nearby can outweigh that state.", "The rest of the states lies in shells that aren't named, such as most elements' outer s, or in no orbital, as between the atoms. Most metals' empty p shells aren't projected on, so their neighbours' counts and shares take in part of that weight.", "The remaining notes are on the crystal's structure and ground state.", "In our tests on oxides, the gap in r²SCAN with a U missed measured ones by 0.5 eV on average, and was about as often too wide as too narrow.", "r²SCAN+U+rVV10 can choose the wrong magnetic order, or give one to a crystal that really has none."], "caution": "The crystal's structure or ground state is in some doubt; see the notes after the results.", "structure": {"cell": {"a": 5.045, "b": 6.822, "c": 9.13, "beta": 109.6}, "sites": [["Co", "2a", 0, 0, 0], ["H", "4e", 0.2199, -0.0061, 0.4122], ["H", "4e", 0.3447, 0.1882, 0.3231], ["H", "4e", 0.473, 0.2032, 0.0675], ["C", "4e", 0.0966, 0.6957, 0.2144], ["C", "4e", 0.203, 0.1512, 0.3871], ["O", "4e", 0.1959, 0.6125, 0.3453], ["O", "4e", 0.2386, 0.6855, 0.6655], ["O", "4e", 0.2709, 0.2401, 0.0282]], "relaxed_in": "r²SCAN+U+rVV10 (U = 2.3 eV on Co)", "starting_structure": "a measured one from the Crystallography Open Database"}, "values": {"filled_shells": {"Co 3d": {"electrons_per_atom": 7.2, "centre_eV": -2.11, "lower_mark_eV": -5.1, "upper_mark_eV": -0.1}, "H 1s": {"electrons_per_atom": 0.5, "centre_eV": -5.68, "lower_mark_eV": -8.5, "upper_mark_eV": -1.8}, "C 2p": {"electrons_per_atom": 2.2, "centre_eV": -5.95, "lower_mark_eV": -8.1, "upper_mark_eV": -2.1}, "O 2p": {"electrons_per_atom": 4.7, "centre_eV": -4.05, "lower_mark_eV": -8.1, "upper_mark_eV": -1.2}}, "shares_within_0.3_eV_of_the_valence_band_top_percent": {"Co 3d": 65, "O 2p": 30, "C 2p": 2, "the rest": 2}, "shares_within_0.3_eV_of_the_conduction_band_bottom_percent": {"Co 3d": 88, "C 2p": 6, "O 2p": 4, "H 1s": 1, "the rest": 1}, "shares_of_the_highest_filled_state_percent": {"Co 3d": 64, "O 2p": 33, "C 2p": 1, "the rest": 1}, "shares_of_the_lowest_empty_state_percent": {"Co 3d": 86, "C 2p": 7, "O 2p": 4, "H 1s": 1, "the rest": 1}}, "ground_state": {"method": "r²SCAN+U+rVV10", "program": "our DFT code", "energy_above_hull_meV_per_atom": 152, "magnetic_order": "antiferromagnetic"}, "notes_on_the_results": {"notes": ["The remaining notes are on the crystal's structure and ground state.", "The crystal's relaxation moved far from the starting structure.", "Its volume ends 13% smaller and its cell's b ends 13% shorter than in the measured structure from which it began. The calculation leaves out thermal and zero-point expansion.", "The electrons with a U may settle in several states, and this is the lowest that a search found in this cell."]}, "run_times": {"this_property": ["Our DFT code, r²SCAN+U+rVV10 single point with density of states (34 atoms, 60 k-points, 616-point k-mesh for the density of states, spin-polarised): 4.5 min on 16 vCPUs (AMD EPYC)."]}}